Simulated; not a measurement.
{"material": "amorphous Lu₀.₉Si₀.₁O₁.₅₅ on Ge", "family": "amorphous insulators on silicon, germanium and other cubic channels", "design": {"channel": "Ge", "host": "Lu", "guest": "Si", "share": 0.1, "nitrogen": 0}, "what": "one periodic stack of amorphous Lu₀.₉Si₀.₁O₁.₅₅ and Ge(001), with two interfaces", "formula": "Lu44Ge88O92Si5", "method": "A stack is periodic, with two abrupt interfaces on Ge(001), and has no native oxide, interlayer, hydrogen or fixed charge. The insulator has just enough extra anions to take the electrons of the faces' cut bonds. The insulator was melted and quenched between the faces by the learned potential PET-MAD, with every mass set to 25 u, under restraints that keep the channel whole, its back bonds free of anions, the anions apart and the film unpolarised. Then r²SCAN relaxed it for up to about eight steps at one k-point, with the channel's inner planes held, and lined up the two sides by the potentials at their atoms. The insulator's edges are medians over 6 cells of the glass alone, which PET-MAD quenched and r²SCAN relaxed. They are from PBE0 with 1/ε∞ of exact exchange, in one snapshot of PET-MAD's zero-point and 300 K vibrations. The channel's edges are HSE06's at r²SCAN's lattice, with the valence edge raised as spin–orbit coupling raises r²SCAN's. The code is our DFT code, but for the channel's lattice and spin–orbit shift and the glass's ε∞, which are VASP's.", "check_against_measurements": {"summary": "This method failed its check, against internal photoemission from one group on 12 channels and photoemission from seven groups on silicon. Between channels, a change in the insulator's conduction edge over the channel's valence edge was 0.68 eV off (root mean square), where 0.5 was allowed and predicting no change gives 0.70. A change of insulator was 0.69 eV off for electrons, against 0.64, and 0.87 for holes, against 0.92. Without silica, both were about twice as far off as predicting no change. Against internal photoemission, the conduction edges of insulators other than silica lay 0.5 eV too low on silicon, on average, and 0.5 eV too high on germanium. Barriers for holes were 0.7 eV too high on average, and Al₂O₃'s and HfO₂'s on silicon 0.9 to 2.3 eV too high. Nine of the alloy channels weren't compared, SiGe among them. The channel's gap, which the barrier for electrons subtracts, is unchecked, as are the density, the permittivity and the bonds.", "properties": {}}, "caveats": ["The potential feels no long-range field, and it sets where the ions near the interface end up, and so the interface's dipole. Melting eight pairs again in r²SCAN moved their mean barriers by up to 0.7 eV, and the standard errors leave that out.", "A stack has a gap if r²SCAN gives it over 0.3 eV at its one k-point. The others are averaged in, and the mean is unsound if they are the majority.", "By our own rule, a cell is partly crystallised if its cations' strongest Bragg peak is over half a perfect crystal's. Glassy ones have 0.15 to 0.4 of it, and some lie between.", "The hybrid's gaps of these glasses can miss those of real films by about 2 eV either way. Silica's is 9.9 eV against a measured 8.9 (Afanas'ev and Stesmans, 2000)."], "this_stack": {"electron_barrier_ev": 2.949, "hole_barrier_ev": 2.312, "r2scan_gap_at_one_k_point_ev": 0.864}, "mean_of_all_stacks": {"electron_barrier_ev": 2.788, "hole_barrier_ev": 2.473, "percent_with_a_gap": 80.0}, "partly_crystallised": false, "strongest_bragg_peak_of_the_cations": 0.408, "mean_atom_of_the_channel_faces": {"bonds_to_insulator_anions": 2.0, "bonds_to_insulator_cations": 0.0, "bonds_along_the_face": 0.0, "share_with_under_four_bonds": 0.0}, "largest_force_left_ev_angstrom": 0.138, "quench_ps": 14.4, "structure_from_learned_potential": {"lattice_angstrom": [[11.361, 0.0, 0.0], [0.0, 11.361, 0.0], [0.0, 0.0, 30.992]], "sites_fractional": [["Ge", 0.0016, 0.0034, 0.4535], ["Ge", 0.2938, 0.2815, 0.4723], ["Ge", 0.0361, 0.529, 0.4576], ["Ge", 0.2471, 0.7479, 0.4561], ["Ge", 0.5185, 0.0137, 0.4688], ["Ge", 0.7358, 0.2379, 0.4553], ["Ge", 0.4895, 0.4933, 0.4545], ["Ge", 0.778, 0.7802, 0.4615], ["Ge", 0.1427, 0.373, 0.4184], ["Ge", 0.3798, 0.1281, 0.4207], ["Ge", 0.1272, 0.876, 0.4106], ["Ge", 0.3723, 0.6254, 0.4105], ["Ge", 0.6233, 0.376, 0.4108], ["Ge", 0.8762, 0.1288, 0.4103], ["Ge", 0.6259, 0.88, 0.4169], ["Ge", 0.882, 0.6321, 0.4151], ["Ge", 0.0069, 0.2566, 0.3691], ["Ge", 0.2552, 0.0062, 0.3695], ["Ge", 0.0015, 0.7522, 0.3661], ["Ge", 0.2502, 0.4986, 0.3666], ["Ge", 0.4983, 0.2468, 0.3679], ["Ge", 0.7486, 0.0006, 0.3672], ["Ge", 0.5031, 0.7527, 0.3687], ["Ge", 0.7538, 0.504, 0.3686], ["Ge", 0.125, 0.125, 0.3207], ["Ge", 0.375, 0.375, 0.3207], ["Ge", 0.125, 0.625, 0.3207], ["Ge", 0.375, 0.875, 0.3207], ["Ge", 0.625, 0.125, 0.3207], ["Ge", 0.875, 0.375, 0.3207], ["Ge", 0.625, 0.625, 0.3207], ["Ge", 0.875, 0.875, 0.3207], ["Ge", 0.0, 0.0, 0.2749], ["Ge", 0.25, 0.25, 0.2749], ["Ge", 0.0, 0.5, 0.2749], ["Ge", 0.25, 0.75, 0.2749], ["Ge", 0.5, 0.0, 0.2749], ["Ge", 0.75, 0.25, 0.2749], ["Ge", 0.5, 0.5, 0.2749], ["Ge", 0.75, 0.75, 0.2749], ["Ge", 0.125, 0.375, 0.2291], ["Ge", 0.375, 0.125, 0.2291], ["Ge", 0.125, 0.875, 0.2291], ["Ge", 0.375, 0.625, 0.2291], ["Ge", 0.625, 0.375, 0.2291], ["Ge", 0.875, 0.125, 0.2291], ["Ge", 0.625, 0.875, 0.2291], ["Ge", 0.875, 0.625, 0.2291], ["Ge", 0.0, 0.25, 0.1833], ["Ge", 0.25, 0.0, 0.1833], ["Ge", 0.0, 0.75, 0.1833], ["Ge", 0.25, 0.5, 0.1833], ["Ge", 0.5, 0.25, 0.1833], ["Ge", 0.75, 0.0, 0.1833], ["Ge", 0.5, 0.75, 0.1833], ["Ge", 0.75, 0.5, 0.1833], ["Ge", 0.125, 0.125, 0.1375], ["Ge", 0.375, 0.375, 0.1375], ["Ge", 0.125, 0.625, 0.1375], ["Ge", 0.375, 0.875, 0.1375], ["Ge", 0.625, 0.125, 0.1375], ["Ge", 0.875, 0.375, 0.1375], ["Ge", 0.625, 0.625, 0.1375], ["Ge", 0.875, 0.875, 0.1375], ["Ge", 0.0086, 0.9939, 0.0906], ["Ge", 0.2477, 0.2518, 0.0921], ["Ge", 0.9998, 0.4991, 0.09], ["Ge", 0.248, 0.752, 0.0893], ["Ge", 0.4987, 0.0039, 0.0905], ["Ge", 0.7524, 0.2495, 0.0894], ["Ge", 0.5023, 0.4956, 0.0921], ["Ge", 0.7498, 0.7529, 0.0912], ["Ge", 0.1186, 0.3667, 0.045], ["Ge", 0.3794, 0.1386, 0.0456], ["Ge", 0.1355, 0.8803, 0.038], ["Ge", 0.3671, 0.612, 0.0484], ["Ge", 0.6279, 0.3783, 0.043], ["Ge", 0.8895, 0.1257, 0.0474], ["Ge", 0.6261, 0.8813, 0.0455], ["Ge", 0.8793, 0.6305, 0.045], ["Ge", 0.0174, 0.2296, 0.9955], ["Ge", 0.2497, 0.0392, 0.995], ["Ge", 0.985, 0.764, 0.9948], ["Ge", 0.2548, 0.4744, 0.0001], ["Ge", 0.4812, 0.2797, 0.9968], ["Ge", 0.7782, 0.9906, 0.0035], ["Ge", 0.5101, 0.7275, 0.0093], ["Ge", 0.733, 0.5291, 0.9998], ["O", 0.0062, 0.5485, 0.7363], ["Lu", 0.3887, 0.6262, 0.7432], ["O", 0.9815, 0.9732, 0.9092], ["O", 0.5387, 0.3567, 0.8162], ["Lu", 0.8624, 0.8833, 0.5481], ["O", 0.8634, 0.8649, 0.9856], ["Lu", 0.6074, 0.5376, 0.8143], ["O", 0.6765, 0.7138, 0.6029], ["O", 0.2118, 0.698, 0.758], ["Lu", 0.6015, 0.3288, 0.7461], ["O", 0.9886, 0.7226, 0.9396], ["Lu", 0.079, 0.1681, 0.8008], ["O", 0.5548, 0.0315, 0.7588], ["O", 0.2765, 0.1875, 0.8144], ["O", 0.274, 0.2466, 0.5274], ["O", 0.5721, 0.5719, 0.4905], ["Lu", 0.1425, 0.1236, 0.5528], ["O", 0.085, 0.6731, 0.6336], ["O", 0.912, 0.2, 0.8379], ["Lu", 0.1708, 0.8557, 0.7947], ["O", 0.6496, 0.8677, 0.9262], ["Lu", 0.0147, 0.3572, 0.7194], ["Si", 0.0781, 0.9943, 0.8718], ["O", 0.1269, 0.4132, 0.6635], ["O", 0.7401, 0.752, 0.5156], ["Lu", 0.3906, 0.3716, 0.5745], ["Lu", 0.6586, 0.1631, 0.5494], ["Lu", 0.8928, 0.3684, 0.5543], ["O", 0.2004, 0.9205, 0.8708], ["Lu", 0.8814, 0.144, 0.9017], ["O", 0.8486, 0.3831, 0.6921], ["O", 0.5922, 0.2912, 0.6781], ["Lu", 0.5715, 0.7022, 0.9127], ["Lu", 0.0802, 0.6174, 0.892], ["O", 0.9907, 0.4881, 0.5983], ["Lu", 0.5413, 0.6303, 0.6498], ["O", 0.8552, 0.8752, 0.6227], ["Lu", 0.81, 0.5699, 0.7254], ["O", 0.8048, 0.9802, 0.7597], ["O", 0.9962, 0.0076, 0.5701], ["O", 0.7572, 0.6588, 0.8921], ["Lu", 0.3952, 0.8936, 0.6684], ["O", 0.9633, 0.7378, 0.5658], ["O", 0.1855, 0.5063, 0.9515], ["O", 0.372, 0.318, 0.8819], ["O", 0.7035, 0.5536, 0.6672], ["Lu", 0.2744, 0.6521, 0.6257], ["O", 0.5365, 0.2173, 0.9491], ["O", 0.4972, 0.5258, 0.5916], ["Lu", 0.0921, 0.6144, 0.5519], ["Lu", 0.6188, 0.8508, 0.7462], ["Lu", 0.8902, 0.8345, 0.8007], ["O", 0.7878, 0.4837, 0.9493], ["O", 0.4815, 0.7643, 0.7078], ["O", 0.0405, 0.7079, 0.8304], ["O", 0.027, 0.9912, 0.6602], ["O", 0.2151, 0.4871, 0.8485], ["Lu", 0.7258, 0.3745, 0.6423], ["Lu", 0.4738, 0.1739, 0.6475], ["O", 0.8082, 0.089, 0.6856], ["Lu", 0.873, 0.3726, 0.8239], ["O", 0.4502, 0.8133, 0.8753], ["Lu", 0.866, 0.6497, 0.62], ["O", 0.2156, 0.4808, 0.5873], ["O", 0.761, 0.7256, 0.7662], ["O", 0.2384, 0.9892, 0.5845], ["O", 0.5985, 0.8771, 0.8177], ["Lu", 0.3104, 0.8359, 0.9168], ["O", 0.6196, 0.632, 0.9817], ["O", 0.487, 0.0943, 0.864], ["O", 0.1151, 0.1323, 0.8743], ["O", 0.5323, 0.2506, 0.5847], ["O", 0.9434, 0.263, 0.949], ["O", 0.3446, 0.0631, 0.6932], ["Lu", 0.8291, 0.8457, 0.9111], ["O", 0.0697, 0.2803, 0.5894], ["O", 0.0376, 0.3654, 0.7906], ["O", 0.2257, 0.8177, 0.666], ["O", 0.3267, 0.0182, 0.9451], ["O", 0.4373, 0.7621, 0.9612], ["O", 0.6311, 0.1313, 0.4779], ["O", 0.5091, 0.5366, 0.8835], ["Lu", 0.3775, 0.085, 0.7641], ["O", 0.769, 0.4884, 0.5799], ["Lu", 0.8723, 0.8886, 0.694], ["O", 0.8016, 0.9337, 0.852], ["O", 0.7634, 0.0572, 0.9526], ["Lu", 0.0816, 0.7026, 0.7037], ["O", 0.8959, 0.7028, 0.6841], ["O", 0.6861, 0.869, 0.6842], ["O", 0.1413, 0.6404, 0.4815], ["O", 0.0282, 0.9714, 0.823], ["O", 0.1711, 0.2475, 0.7211], ["O", 0.741, 0.0145, 0.5748], ["O", 0.3293, 0.8302, 0.4919], ["Lu", 0.3101, 0.1432, 0.8809], ["Si", 0.8005, 0.5216, 0.8986], ["Lu", 0.885, 0.0804, 0.6206], ["O", 0.5023, 0.9924, 0.5247], ["O", 0.93, 0.4964, 0.878], ["Lu", 0.6565, 0.892, 0.6195], ["O", 0.6969, 0.1635, 0.8789], ["O", 0.188, 0.0212, 0.7625], ["O", 0.7393, 0.1979, 0.7656], ["O", 0.4804, 0.6896, 0.8033], ["Lu", 0.0977, 0.8664, 0.6094], ["O", 0.5034, 0.9989, 0.6254], ["O", 0.3646, 0.8934, 0.7986], ["Lu", 0.1533, 0.074, 0.7008], ["O", 0.7775, 0.2802, 0.5082], ["O", 0.991, 0.4826, 0.5094], ["O", 0.3688, 0.5566, 0.6764], ["O", 0.3802, 0.392, 0.9768], ["O", 0.8916, 0.8992, 0.4783], ["O", 0.1407, 0.1415, 0.9777], ["O", 0.2741, 0.4703, 0.7585], ["Lu", 0.3466, 0.3571, 0.8076], ["Lu", 0.3289, 0.4977, 0.9021], ["Lu", 0.3028, 0.3692, 0.6976], ["Lu", 0.5656, 0.3092, 0.8818], ["Si", 0.8263, 0.1146, 0.7371], ["O", 0.7203, 0.4315, 0.8697], ["O", 0.4175, 0.271, 0.7455], ["O", 0.756, 0.4573, 0.7799], ["Si", 0.106, 0.4079, 0.6122], ["O", 0.0818, 0.0888, 0.4897], ["O", 0.8026, 0.2422, 0.5968], ["O", 0.5383, 0.5105, 0.7502], ["O", 0.0115, 0.8398, 0.7446], ["O", 0.9641, 0.157, 0.7414], ["Si", 0.4683, 0.823, 0.8234], ["O", 0.2214, 0.7468, 0.5686], ["O", 0.3998, 0.3966, 0.4884], ["O", 0.4326, 0.7699, 0.6147], ["Lu", 0.3657, 0.8778, 0.5571], ["Lu", 0.6745, 0.0546, 0.8165], ["Lu", 0.1243, 0.5488, 0.7916], ["O", 0.2518, 0.6746, 0.9007], ["Lu", 0.6407, 0.596, 0.5513], ["Lu", 0.5907, 0.0467, 0.9193], ["O", 0.3386, 0.295, 0.6342]]}, "structure_after_r2scan": {"lattice_angstrom": [[11.361, 0.0, 0.0], [0.0, 11.361, 0.0], [0.0, 0.0, 30.992]], "sites_fractional": [["Ge", 0.9953, 0.9981, 0.4515], ["Ge", 0.2883, 0.2811, 0.469], ["Ge", 0.0315, 0.5282, 0.4564], ["Ge", 0.2446, 0.7449, 0.4557], ["Ge", 0.5144, 0.0131, 0.4659], ["Ge", 0.7318, 0.2346, 0.4529], ["Ge", 0.4887, 0.4885, 0.4518], ["Ge", 0.7724, 0.7783, 0.4596], ["Ge", 0.1388, 0.3751, 0.4173], ["Ge", 0.3762, 0.1269, 0.4196], ["Ge", 0.1256, 0.8734, 0.4104], ["Ge", 0.3707, 0.6242, 0.4102], ["Ge", 0.6219, 0.3729, 0.4088], ["Ge", 0.8741, 0.1273, 0.4092], ["Ge", 0.6229, 0.8784, 0.4158], ["Ge", 0.879, 0.6312, 0.4146], ["Ge", 0.0055, 0.2554, 0.368], ["Ge", 0.2529, 0.0044, 0.3685], ["Ge", 1.0, 0.7505, 0.3655], ["Ge", 0.2494, 0.4983, 0.3656], ["Ge", 0.4961, 0.2441, 0.3666], ["Ge", 0.7467, 0.9991, 0.3663], ["Ge", 0.5013, 0.7511, 0.3677], ["Ge", 0.7527, 0.5026, 0.3675], ["Ge", 0.125, 0.125, 0.3207], ["Ge", 0.375, 0.375, 0.3207], ["Ge", 0.125, 0.625, 0.3207], ["Ge", 0.375, 0.875, 0.3207], ["Ge", 0.625, 0.125, 0.3207], ["Ge", 0.875, 0.375, 0.3207], ["Ge", 0.625, 0.625, 0.3207], ["Ge", 0.875, 0.875, 0.3207], ["Ge", 0.0, 0.0, 0.2749], ["Ge", 0.25, 0.25, 0.2749], ["Ge", 0.0, 0.5, 0.2749], ["Ge", 0.25, 0.75, 0.2749], ["Ge", 0.5, 0.0, 0.2749], ["Ge", 0.75, 0.25, 0.2749], ["Ge", 0.5, 0.5, 0.2749], ["Ge", 0.75, 0.75, 0.2749], ["Ge", 0.125, 0.375, 0.2291], ["Ge", 0.375, 0.125, 0.2291], ["Ge", 0.125, 0.875, 0.2291], ["Ge", 0.375, 0.625, 0.2291], ["Ge", 0.625, 0.375, 0.2291], ["Ge", 0.875, 0.125, 0.2291], ["Ge", 0.625, 0.875, 0.2291], ["Ge", 0.875, 0.625, 0.2291], ["Ge", 0.0, 0.25, 0.1833], ["Ge", 0.25, 0.0, 0.1833], ["Ge", 0.0, 0.75, 0.1833], ["Ge", 0.25, 0.5, 0.1833], ["Ge", 0.5, 0.25, 0.1833], ["Ge", 0.75, 0.0, 0.1833], ["Ge", 0.5, 0.75, 0.1833], ["Ge", 0.75, 0.5, 0.1833], ["Ge", 0.125, 0.125, 0.1375], ["Ge", 0.375, 0.375, 0.1375], ["Ge", 0.125, 0.625, 0.1375], ["Ge", 0.375, 0.875, 0.1375], ["Ge", 0.625, 0.125, 0.1375], ["Ge", 0.875, 0.375, 0.1375], ["Ge", 0.625, 0.625, 0.1375], ["Ge", 0.875, 0.875, 0.1375], ["Ge", 0.0081, 0.9932, 0.0907], ["Ge", 0.2471, 0.2509, 0.0926], ["Ge", 0.9985, 0.4999, 0.0906], ["Ge", 0.2475, 0.7512, 0.0895], ["Ge", 0.4989, 0.0027, 0.0911], ["Ge", 0.7519, 0.249, 0.0902], ["Ge", 0.5012, 0.4955, 0.0922], ["Ge", 0.7495, 0.7524, 0.0913], ["Ge", 0.1158, 0.3652, 0.0459], ["Ge", 0.3773, 0.1355, 0.0464], ["Ge", 0.1321, 0.8762, 0.037], ["Ge", 0.3647, 0.6104, 0.0482], ["Ge", 0.6258, 0.3755, 0.0434], ["Ge", 0.8858, 0.1228, 0.0479], ["Ge", 0.6239, 0.8794, 0.0452], ["Ge", 0.8752, 0.6278, 0.0445], ["Ge", 0.015, 0.226, 0.9965], ["Ge", 0.2465, 0.0377, 0.9961], ["Ge", 0.9773, 0.7616, 0.9942], ["Ge", 0.2532, 0.4694, 0.0007], ["Ge", 0.4787, 0.2764, 0.9978], ["Ge", 0.7751, 0.9875, 0.0037], ["Ge", 0.5067, 0.7265, 0.01], ["Ge", 0.7271, 0.5268, 0.0001], ["O", 0.9951, 0.544, 0.735], ["Lu", 0.3779, 0.6213, 0.7425], ["O", 0.9693, 0.9655, 0.9085], ["O", 0.5295, 0.3464, 0.8159], ["Lu", 0.8503, 0.8839, 0.5467], ["O", 0.8579, 0.8634, 0.9838], ["Lu", 0.5938, 0.5305, 0.8145], ["O", 0.6659, 0.7116, 0.602], ["O", 0.202, 0.6934, 0.7571], ["Lu", 0.5904, 0.3211, 0.7452], ["O", 0.9785, 0.7131, 0.9398], ["Lu", 0.0689, 0.1613, 0.8008], ["O", 0.5486, 0.03, 0.7592], ["O", 0.2656, 0.1838, 0.8146], ["O", 0.2606, 0.2494, 0.5236], ["O", 0.5759, 0.5641, 0.4871], ["Lu", 0.1303, 0.1245, 0.5509], ["O", 0.0749, 0.6734, 0.631], ["O", 0.8984, 0.19, 0.8379], ["Lu", 0.1645, 0.852, 0.794], ["O", 0.6466, 0.8614, 0.9257], ["Lu", 0.0048, 0.3521, 0.7187], ["Si", 0.067, 0.986, 0.8714], ["O", 0.1149, 0.4117, 0.6621], ["O", 0.7295, 0.7525, 0.5131], ["Lu", 0.3785, 0.3697, 0.5729], ["Lu", 0.6489, 0.1625, 0.5475], ["Lu", 0.8821, 0.369, 0.5531], ["O", 0.1883, 0.9106, 0.8712], ["Lu", 0.8737, 0.1378, 0.903], ["O", 0.8377, 0.377, 0.6917], ["O", 0.5808, 0.2869, 0.6765], ["Lu", 0.5637, 0.6969, 0.9131], ["Lu", 0.0715, 0.6105, 0.8903], ["O", 0.9791, 0.4893, 0.5967], ["Lu", 0.5303, 0.6257, 0.649], ["O", 0.8448, 0.8726, 0.621], ["Lu", 0.8006, 0.5659, 0.7243], ["O", 0.7991, 0.9784, 0.7586], ["O", 0.9836, 0.0099, 0.5677], ["O", 0.7463, 0.6483, 0.8916], ["Lu", 0.3853, 0.8887, 0.668], ["O", 0.953, 0.7388, 0.563], ["O", 0.1802, 0.4906, 0.9524], ["O", 0.3616, 0.3165, 0.8815], ["O", 0.6926, 0.5496, 0.6663], ["Lu", 0.2647, 0.651, 0.6241], ["O", 0.5295, 0.2125, 0.95], ["O", 0.4836, 0.5243, 0.5892], ["Lu", 0.0834, 0.6161, 0.5508], ["Lu", 0.6085, 0.8459, 0.7456], ["Lu", 0.8866, 0.8238, 0.7983], ["O", 0.7796, 0.4778, 0.9498], ["O", 0.4729, 0.7578, 0.7064], ["O", 0.0315, 0.7026, 0.8294], ["O", 0.0162, 0.9916, 0.6578], ["O", 0.202, 0.4893, 0.8491], ["Lu", 0.7162, 0.371, 0.6419], ["Lu", 0.4619, 0.1694, 0.6449], ["O", 0.7993, 0.0898, 0.6846], ["Lu", 0.8584, 0.3624, 0.8225], ["O", 0.4403, 0.8064, 0.8753], ["Lu", 0.8564, 0.6512, 0.6183], ["O", 0.2039, 0.4797, 0.5858], ["O", 0.7535, 0.7248, 0.7631], ["O", 0.2266, 0.9905, 0.5817], ["O", 0.589, 0.8763, 0.818], ["Lu", 0.3023, 0.8324, 0.9176], ["O", 0.6139, 0.6295, 0.982], ["O", 0.4724, 0.0973, 0.8683], ["O", 0.1025, 0.1244, 0.8748], ["O", 0.5189, 0.2466, 0.5818], ["O", 0.9402, 0.2562, 0.9499], ["O", 0.3377, 0.0602, 0.6921], ["Lu", 0.8226, 0.8322, 0.9092], ["O", 0.0576, 0.2817, 0.5874], ["O", 0.0253, 0.3595, 0.7904], ["O", 0.2152, 0.8186, 0.6641], ["O", 0.3209, 0.0148, 0.9461], ["O", 0.4336, 0.7623, 0.9619], ["O", 0.627, 0.1288, 0.475], ["O", 0.4976, 0.5385, 0.8818], ["Lu", 0.3703, 0.0809, 0.7636], ["O", 0.7565, 0.488, 0.578], ["Lu", 0.8631, 0.8863, 0.6928], ["O", 0.7976, 0.9147, 0.8495], ["O", 0.7508, 0.0601, 0.9548], ["Lu", 0.0726, 0.6982, 0.7021], ["O", 0.8864, 0.6997, 0.6827], ["O", 0.6748, 0.8722, 0.6837], ["O", 0.1355, 0.6392, 0.4798], ["O", 0.0201, 0.9655, 0.8221], ["O", 0.1612, 0.2427, 0.7181], ["O", 0.7273, 0.0132, 0.5741], ["O", 0.3297, 0.8251, 0.491], ["Lu", 0.2961, 0.1434, 0.8822], ["Si", 0.7902, 0.5115, 0.8986], ["Lu", 0.873, 0.0798, 0.6193], ["O", 0.4929, 0.9946, 0.5212], ["O", 0.919, 0.4886, 0.8773], ["Lu", 0.6434, 0.8897, 0.6189], ["O", 0.6885, 0.1471, 0.879], ["O", 0.1813, 0.0175, 0.7622], ["O", 0.7351, 0.1973, 0.7653], ["O", 0.4748, 0.6887, 0.8012], ["Lu", 0.0872, 0.8676, 0.6076], ["O", 0.4853, 0.9934, 0.6209], ["O", 0.356, 0.8895, 0.799], ["Lu", 0.1438, 0.0677, 0.7002], ["O", 0.7727, 0.2774, 0.5056], ["O", 0.9844, 0.482, 0.5077], ["O", 0.3567, 0.554, 0.6753], ["O", 0.3798, 0.3894, 0.9781], ["O", 0.8833, 0.8972, 0.4759], ["O", 0.1387, 0.1398, 0.9788], ["O", 0.2614, 0.465, 0.7576], ["Lu", 0.3381, 0.3518, 0.8063], ["Lu", 0.3208, 0.4941, 0.9018], ["Lu", 0.2921, 0.3654, 0.6963], ["Lu", 0.555, 0.2916, 0.8807], ["Si", 0.8192, 0.1125, 0.736], ["O", 0.7091, 0.4193, 0.8708], ["O", 0.4059, 0.2663, 0.7448], ["O", 0.7441, 0.4561, 0.7795], ["Si", 0.0938, 0.4084, 0.6109], ["O", 0.076, 0.0828, 0.4874], ["O", 0.7903, 0.2414, 0.5944], ["O", 0.5219, 0.5008, 0.751], ["O", 0.0054, 0.8376, 0.7421], ["O", 0.9572, 0.1529, 0.7406], ["Si", 0.4606, 0.8195, 0.8236], ["O", 0.2149, 0.7477, 0.5665], ["O", 0.3967, 0.3926, 0.4847], ["O", 0.4241, 0.767, 0.6138], ["Lu", 0.3595, 0.8801, 0.5574], ["Lu", 0.6796, 0.0447, 0.8162], ["Lu", 0.1126, 0.5431, 0.7905], ["O", 0.2399, 0.6698, 0.9056], ["Lu", 0.6282, 0.5958, 0.5502], ["Lu", 0.5789, 0.0372, 0.9209], ["O", 0.328, 0.2928, 0.6323]]}, "definitions": "The barrier for holes is the channel's valence edge less the insulator's, and that for electrons is the insulator's conduction edge less the channel's. By our own rule, the glass's valence edge passes over one filled level for every 20 anions, which in oxides usually puts it 0.2 to 0.7 eV under the highest, and with nitrogen can put it further. Its conduction edge passes over up to as many empty levels that are spread over fewer than ten atoms.", "run_times": ["r²SCAN and HSE06 on the channel's crystal in our DFT code (8 atoms): 44 s on 16 vCPUs (Intel Xeon).", "melt, quench and vibrations of the glass with PET-MAD, 6 runs (102 atoms): 2,100 to 2,197 s each on 4 vCPUs (AMD EPYC).", "r²SCAN relaxation of the glass in our DFT code, 6 runs (102 atoms): 210 to 1,377 s each on 16 vCPUs (AMD EPYC, Intel Xeon).", "levels of the glass in our DFT code, once with HSE06 and twice with dielectric-dependent PBE0, 6 runs (102 atoms): 785 to 1,165 s each on 16 vCPUs (AMD EPYC, Intel Xeon).", "melt and quench of the insulator on the channel with PET-MAD, 10 runs (229 atoms): 571 to 1,456 s each on 16 vCPUs (AMD EPYC, Intel Xeon).", "r²SCAN relaxation of the stack in our DFT code, 10 runs (229 atoms): 419 to 1,132 s each on 16 vCPUs (Intel Xeon)."]}